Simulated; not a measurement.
{"formula": "ZrSiO4", "space_group": "I4_1/a", "property": "surface energy and band edges", "of": {"face": "(1 1 0)", "termination": "2 O, with ZrSi at 0.31 Å beneath it as cut"}, "method": {"name": "r²SCAN on a slab, with HSE06 for the band edges that are marked so", "program": "dft", "known_error": "In our tests on ten faces, ionisation energies were on average 0.4 eV off in HSE06 and 0.8 in r²SCAN, and up to 1.1 and 1.7 too low (MgO), and seven faces' affinities 0.3 and 0.4 eV off on average, and up to 0.9 and 1.2; the surface energy is untested."}, "notes": ["The band edges are the crystal's own, and leave out the face's states in the gap.", "The cut breaks 11.3 Zr–O (2.15 to 2.27 Å) and 5.7 Si–O (1.65 Å) bonds per nm², for the two new faces together.", "The slab is bare and stoichiometric. A learned potential (PET-OMat) chose its cut and starting positions, from which r²SCAN relaxed it, with its middle held. A reconstruction may have been missed.", "The remaining notes are on the crystal's structure and ground state.", "The measured crystal that matches it was made under high pressure, and may be only metastable at normal pressure.", "A real form can lie above another if it is made at high pressure or temperature. DFT can also misrank two forms, as r²SCAN puts rutile above anatase, and hcp Co above bcc.", "The gap in r²SCAN is typically 20 to 30% too narrow, by our tests."], "structure": {"origin_choice": 2, "cell": {"a": 4.739, "c": 10.534}, "sites": [["Zr", "4a", 0, 0.25, 0.125], ["Si", "4b", 0, 0.25, 0.625], ["O", "16f", 0.1569, 0.0087, 0.2977]], "relaxed_in": "r²SCAN", "starting_structure": "a measured one from the Crystallography Open Database", "slab": {"atoms": 72, "thickness_A": 20.1, "surface_cell": {"a": 6.24, "b": 6.24, "gamma": 115.1}}}, "values": {"surface_energy_J_per_m2": 1.48, "ionisation_energy_eV": 7.73, "electron_affinity_eV": 2.98, "ionisation_energy_hse06_eV": 8.57, "electron_affinity_hse06_eV": 2.59, "gap_at_face_eV": 3.94, "filled_surface_states_above_valence_top_eV": 0.81, "tensile_surface_stress_averaged_over_directions_N_per_m": -0.7, "outer_atoms_move_out_from_slab_middle_A": {"O": {"least": -0.1, "greatest": 0.2}}}, "ground_state": {"method": "r²SCAN", "program": "dft", "energy_above_hull_meV_per_atom": 69, "magnetic_order": "none"}, "notes_on_the_results": {"notes": ["Relaxing forms new Si–O bonds of 1.75 Å in place of severed ones.", "The remaining notes are on the crystal's structure and ground state.", "The crystal lies 69 meV per atom above another structure of this formula, a measured one (COD 9005518) in space group I4_1/amd."]}, "run_times": {"this_property": ["The learned potential PET-OMat, first guess at the structure, which DFT may not use (12 atoms): 9 s on 4 vCPUs (AMD EPYC).", "The learned potential PET-OMat, screening and relaxations of candidate slabs, 3 runs (at most 128 atoms): from 73 s (1 face) to 6.8 min (12 faces) on 16 vCPUs, summing to 12 min.", "r²SCAN relaxation in a fixed cell, 8 runs (cell with vacuum): from 9 s (24 atoms, 16 k-points, 4 steps) to 20 s (60 atoms, 12 k-points, 7 steps) on 16 vCPUs (AMD EPYC), summing to 1.9 min.", "r²SCAN single point, 8 runs: from 5 s (12 atoms, 5×5×5 k-mesh) to 25 s (24 atoms, 25 k-points, cell with vacuum) on 4 vCPUs (AMD EPYC), summing to 90 s.", "r²SCAN single point, 7 runs (cell with vacuum): from 11 s (36 atoms, 25 k-points) to 29 s (72 atoms, 16 k-points) on 16 vCPUs (AMD EPYC), summing to 1.9 min.", "r²SCAN single point with band energies, 4 runs (cell with vacuum): from 15 s (36 atoms, 25 k-points, bands at 38 k-points) to 44 s (72 atoms, 16 k-points, bands at 20 k-points) on 16 vCPUs (AMD EPYC), summing to 2.1 min.", "r²SCAN single point with band energies, 2 runs (12 atoms, bands at 1 k-point): 7 s (4×4×4 k-mesh) and 7 s (75 k-points) on 4 vCPUs (AMD EPYC).", "HSE06 single point with band energies (12 atoms, 4×4×4 k-mesh, bands at 2 k-points): 12 s on 16 vCPUs (Intel Xeon).", "HSE06 single point, 4 runs (cell with vacuum): from 38 s (24 atoms, 9 k-points) to 3.0 min (48 atoms, 4 k-points) on 16 vCPUs (AMD EPYC), summing to 7.2 min.", "Together these used 6.7 vCPU-hours.", "These runs were for 4 cuts of its faces together."]}}